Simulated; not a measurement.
{"step": "Ru(C6H6)(chd)* + O* → Ru(cyclo[CCHCHCHCHCH])(chd)* + OH*", "covered_by": "O*, 10 in the cell, or 5.9 a nm²", "abbreviations": {"chd": "1,3-cyclohexadiene, C6H8", "C6H6": "benzene, C6H6"}, "face": "Ru(10-15)", "about": "Part of a network of reactions for the thermal atomic layer deposition of Ru on itself. The slab was cut from the crystal at rev-vdW-DF2's lattice (a = 2.711, c = 4.276 Å), and is 7.2 Å thick, with its lowest 50% of atoms held. It has narrow (0001) terraces, between steps of both close-packed sorts. In rev-vdW-DF2's tests of this slab with Cl, CO and an adatom, a finer k-mesh than the energies' moved an energy of adsorption by up to 0.01 eV (0.6%), a wider cell (where the site was the same) by 0.01 eV (0.6%), and more held layers by 0.13 eV (7.0%), where the percentages are of those energies' mean size.", "method": "Plane-wave PAW DFT in our DFT code. rev-vdW-DF2 made the structures and vibrations, from starts that learned potentials proposed, and r²SCAN+rVV10, optB88-vdW and RPBE are single points on those structures. optB88-vdW is close kin to rev-vdW-DF2, so their agreement shows little. RPBE has no dispersion, so it binds large fragments too weakly, to the slab and to each other. A star marks what is adsorbed. Energies are electronic, with no zero-point energy unless they say so. PET-MAD ran with D3 dispersion. The slab is Ru100, with its lowest 50 atoms held, in a cell of 1.69 nm² by 25 Å, with a dipole correction. Its k-mesh is 2×2 shifted for structures and 2×2 shifted for energies, which are extrapolated from a Gaussian smearing of 0.2 eV. Each energy had a search for lower electronic states. rev-vdW-DF2's also tested for a magnet, and the other methods have spin only where it found one. In a bond or a structure the slab's atoms are marked (s) and the layer's (l), and z is from the slab's highest atom under the layer alone. Atoms count as bonded within 1.22 times the sum of their covalent radii plus 0.1 Å, and hollows of different stacking aren't told apart. Wavenumbers are with the slab held still, so by the reduced mass the stretch of a bond to one of its atoms is too low, by up to about half where that atom is much the lighter. The layer is held still too, so the stretch of a heavy atom's bond to one of its light atoms can be several times too low. The layer's copies are spectators, and whatever the equation names is added to them. Every structure has that same count, which stay whole on the slab but are arranged anew, and its energy is taken against the layer alone, as its own search arranged it, which needn't be the lowest way. What is added can squeeze the spectators into the rest of a small cell, which can cost more than on a wide face at this coverage. Only a metal atom that is added, bare or in a complex, may bond to spectators, and not if one of its ligands is their like. Any other bond to one counts as another species, and so as another step. Whether such a layer would form, or last at a process's temperature, isn't tested here. Each reactant and product is at its lowest found, in a cell of its own with the whole layer. But Ru(C6H6)(chd)* was sought by landing the free molecule, so a lower form may lie behind a barrier. A path may pass through such a form, and the values still count from the given one.", "the_layer_alone_in_rev-vdW-DF2": {"copies_by_their_bonds": {"O to 3 Ru": 8, "O to 2 Ru": 2}}, "search": "The learned potential PET-MAD began 18 scans and 40 guesses with the bonds half made, tried tops in 64 further arrangements of the spectators, and refined the lowest. Another search began from a low pose of Ru(C6H6)(chd)* that DFT had relaxed. DFT tried only the lowest few paths, and a lower one may exist. Moves between sites, of the spectators too, are taken to be faster than the step.", "known_errors": ["Against 15 barriers of small molecules on Ru, Rh, Ir and NiAl, derived from measurements (three are those of functionals that match molecular beams, one of them RPBE), the mean absolute error was 0.41 eV (46% of the mean size) in rev-vdW-DF2, 0.50 (55%) in r²SCAN+rVV10, 0.35 (39%) in optB88-vdW and 0.16 (18%) in RPBE. On average rev-vdW-DF2 put the 7 from the gas 0.56 eV (77%) too low, the 5 splittings on the surface 0.29 eV (31%) too low and the 3 recombinations 0.28 eV (22%) too high. In rev-vdW-DF2, 29 differences between them of over 0.2 eV (0.87 on average) were 58% off, and 86% had the right sign. So rev-vdW-DF2 missed our pass mark (0.2 eV and 25%, with differences under 50% off and 85% right in sign). RPBE met it. Trends between faces are barely tested. No measured case had a halogen, a precursor or a large ligand, or was on Mo or a silicide.", "In all 26 whole reactions that were checked against tabulated enthalpies (of metal halides, carbonyls and RuO₄), all four methods put the way from the gaseous precursor to the film too far uphill, by a mean 1.6 to 1.9 eV a molecule (47% to 57% of the mean size). Their spread doesn't show this error, and how it's shared among the steps is unknown.", "That check is of clean faces. Among spectators only two values were checked, water's binding among O on Ru and CO's barrier to burning among O on Rh (with 0.44 of a layer, against the measured 0.5), and the mean absolute error was 0.18 eV (20% of the mean size) in rev-vdW-DF2, 0.33 (37%) in r²SCAN+rVV10, 0.18 (21%) in optB88-vdW and 0.27 (30%) in RPBE. These are too few for a pass.", "A lower arrangement may exist. A fragment that is no step's reactant has seldom had such a start.", "Of 161 random states and tops on covered faces, a search twice as long from another seed found one lower by over 0.1 eV for 29 (18%), by 1.12 eV at most, and only a higher one for 25. It found one for 1 of the 2 that had none.", "In 14 random cases with no spin in the narrower cells, VASP's r²SCAN+rVV10 gave the saddles' heights over their two ends within 0.008 eV of this program's on average (1.0% of their mean size), and 0.04 eV at worst."], "outcome": "The top is a saddle that was converged on DFT's forces, with a negative curvature along its mode. DFT relaxations from its two sides gave the structures before and after it. Those could stop at 0.05 eV/Å, so either may be a shelf and no true minimum.", "top_above_the_reactants_eV": {"covered": {"rev-vdW-DF2": 1.28, "r²SCAN+rVV10": 1.28, "optB88-vdW": 1.35, "RPBE": 1.31, "range": "0.07 eV, 5% of their mean size (0.07 eV without RPBE)"}, "clean": {"rev-vdW-DF2": 1.24, "r²SCAN+rVV10": 1.36, "optB88-vdW": 1.22, "RPBE": 1.36}}, "rise_of_the_top_from_the_clean_face_eV": {"rev-vdW-DF2": 1.66, "r²SCAN+rVV10": 1.83, "optB88-vdW": 1.5, "RPBE": 1.8, "range": "0.33 eV, 19% of their mean size (0.33 eV without RPBE)", "signs": "agree"}, "rates": {"about": "By transition-state theory, at kT/h over the highest in free energy of the top and the two sides, with no tunnelling, diffusion or count of equivalent paths. Where two fragments meet, a constant is per site, and is to be multiplied by both coverages. The adsorbate's atoms vibrate harmonically on a rigid slab, with imaginary modes and those under 50 cm⁻¹ raised to that, which understates the entropy of what is loosely bound. They leave out the layer's own vibrations and the entropy of its arrangements. The products apart have no energy here, so no rise to them is counted.", "°C": [200, 300, 400], "forward": {"rev-vdW-DF2_zero_point_change_to_the_top_eV": -0.16, "rev-vdW-DF2_prefactor_over_the_top_at_300_°C_per_s": "1.1e+13", "log10_rate_constant_per_s": {"rev-vdW-DF2": [1.1, 3.2, 4.7], "r²SCAN+rVV10": [1.0, 3.2, 4.7], "optB88-vdW": [0.4, 2.6, 4.2], "RPBE": [0.7, 2.9, 4.5], "range": [0.7, 0.6, 0.5], "range_without_RPBE": [0.7, 0.6, 0.5]}}}, "in_rev-vdW-DF2": {"apart": {"Ru(C6H6)(chd)*": "Ru to 5 Ru; C to 1 Ru (×4); C to 2 Ru", "O*": "O to 3 Ru"}, "along_the_path": {"before": {"eV_against_the_top_on_the_structures_mesh": -0.8, "parting_C24–H25_Å": 1.1, "forming_H25–O28_Å": 2.45, "bonded": "Ru to 5 Ru; C to 1 Ru (×4); C to 2 Ru; H to 1 Ru; O to 2 Ru"}, "top": {"eV_against_the_top_on_the_structures_mesh": 0.0, "parting_C24–H25_Å": 1.41, "forming_H25–O28_Å": 1.28, "bonded": "Ru to 5 Ru; C to 1 Ru (×4); C to 2 Ru; H to 1 Ru; O to 2 Ru"}, "after": {"eV_against_the_top_on_the_structures_mesh": -1.29, "parting_C24–H25_Å": 4.04, "forming_H25–O28_Å": 0.98, "bonded": "Ru to 5 Ru; C to 1 Ru (×5); C to 2 Ru; O to 2 Ru"}}, "at_the_top": {"bonds_to_the_slab_Å": {"Ru1–Ru(s)": [2.62, 2.7, 2.71, 2.8, 2.86], "C16–Ru(s)": [2.34], "C18–Ru(s)": [2.19], "C20–Ru(s)": [2.32], "C22–Ru(s)": [2.4, 2.45], "H23–Ru(s)": [1.98], "C24–Ru(s)": [2.16], "O28–Ru(s)": [2.03, 2.03]}, "own_bonds_Å": {"Ru1–C2": 2.23, "Ru1–C4": 2.22, "C2–C4": 1.43, "Ru1–C6": 2.3, "C4–C6": 1.42, "C6–C8": 1.51, "C8–C11": 1.54, "Ru1–C14": 2.33, "C2–C14": 1.42, "C11–C14": 1.51, "C16–C18": 1.44, "C18–C20": 1.42, "C20–C22": 1.47, "C22–H23": 1.14, "C22–C24": 1.46, "Ru1–C26": 2.41, "C16–C26": 1.44, "C24–C26": 1.42, "Ru1–H27": 1.96}, "bader_charge_e": -0.69, "bader_charges_e": {"Ru1": 0.29, "C2": -0.09, "C4": -0.1, "C6": -0.11, "C8": 0.05, "C11": 0.04, "C14": -0.1, "C16": -0.09, "C18": -0.09, "C20": -0.09, "C22": -0.16, "C24": -0.26, "C26": -0.11, "O28": -0.87}, "work_function_eV": {"the_layer_alone": 5.87, "with_it": 5.0}, "wavenumbers_cm-1": "1617i 70 88 101 114 130 140 151 159 190 203 227 240 252 261 306 310 356 367 371 405 476 530 531 539 557 560 577 612 773 773 799 810 817 824 845 856 860 877 882 908 915 927 972 977 997 1004 1034 1034 1094 1103 1125 1127 1157 1160 1174 1215 1249 1261 1289 1297 1314 1328 1354 1385 1390 1412 1420 1429 1453 1456 2490 2722 2918 2930 2939 2962 2977 2991 3021 3046 3069 3080 3103", "to_the_nearest_spectators_Å": ["H15–O(l) 2.10", "H5–O(l) 2.54", "H15–O(l) 2.59"], "structure_Å": "Ru1 0.00 0.00 0.74; C2 -1.57 1.12 1.86; H3 -2.38 1.67 1.35; C4 -0.30 1.73 2.10; H5 -0.10 2.76 1.79; C6 0.66 0.90 2.75; H7 1.69 1.28 2.77; C8 0.24 0.02 3.90; H9 0.23 0.64 4.81; H10 1.00 -0.76 4.09; C11 -1.14 -0.62 3.65; H12 -1.87 -0.30 4.42; H13 -1.10 -1.71 3.73; C14 -1.71 -0.21 2.32; H15 -2.59 -0.77 2.02; C16 2.29 -1.75 1.80; H17 2.46 -0.92 2.49; C18 3.28 -2.80 1.83; H19 4.14 -2.70 2.49; C20 2.98 -4.07 1.26; H21 3.59 -4.93 1.54; C22 1.64 -4.33 0.73; H23 1.34 -5.41 0.95; C24 0.56 -3.37 0.97; H25 -0.70 -3.86 1.36; C26 0.94 -2.10 1.47; H27 0.09 -1.54 1.95; O28 -1.87 -4.38 1.47; Ru(s) -0.49 1.04 -1.61; Ru(s) 0.80 -1.36 -1.58; Ru(s) -1.78 -1.22 -0.89; Ru(s) 1.47 2.06 -0.20; Ru(s) 2.69 -0.46 -0.10; Ru(s) 4.14 -2.66 -0.18; Ru(s) 2.12 -3.77 -1.55; Ru(s) 0.83 -5.98 -0.88; Ru(s) -0.48 -3.59 -0.91; Ru(s) -2.93 -3.46 0.00; Ru(s) -1.69 -5.76 -0.01; O(l) -3.77 -2.37 1.31; O(l) 1.94 3.79 0.69; O(l) -4.94 0.09 1.36"}}, "notes": ["Some of the clean face's values are from a cell of another width."], "doubts": ["Some of these results are doubtful; see the notes after them."], "notes_on_the_results": {"doubts": ["Ru(C6H6)(chd)* has a ring that lies on the surface, and holds its Ru by only one carbon, so it's well on the way to splitting.", "Ru(C6H6)(chd)* on the clean face has a ring that lies on the slab, and holds its Ru by only one carbon, so it's well on the way to splitting.", "In rev-vdW-DF2 2 of 4 starts of Ru(C6H6)(chd)* on the clean face didn't stay as they were. The lowest of those became Ru(chd)* + C6H6*, 0.92 eV below the given state, which may be short-lived."]}, "run_times": ["a search for a fragment's layers with the learned potential PET-MAD (140 atoms): 4,876 s on 16 vCPUs (AMD EPYC).", "anneals by molecular dynamics, and relaxations with a learned potential, and not DFT (110 atoms): 48 s on one shared H100.", "relaxations with a learned potential, and not DFT (110 atoms): 1 s on one shared H100.", "rev-vdW-DF2 relaxation of a slab in our DFT code, 5 runs (110 atoms): 116 to 188 s each on 16 vCPUs (AMD EPYC).", "rev-vdW-DF2 single point on a slab in our DFT code, with a search for lower electronic states, 4 runs (110 to 138 atoms): 81 to 1,042 s each on 16 vCPUs (AMD EPYC, Intel Xeon).", "a search for a fragment's poses with the learned potential PET-MAD (127 atoms): 1,795 s on 16 vCPUs (AMD EPYC).", "a search for a step's saddles with the learned potential PET-MAD, 3 runs (128 to 138 atoms): 2,007 to 5,226 s each on 16 vCPUs (AMD EPYC, Intel Xeon).", "a search for a fragment's poses among spectators with the learned potential PET-MAD (137 atoms): 1,637 s on 16 vCPUs (Intel Xeon).", "rev-vdW-DF2 search for a saddle and its ends in our DFT code, with the learned potential PET-MAD choosing the steps, 2 runs (138 atoms): 3,899 to 8,501 s each on 16 vCPUs (Intel Xeon).", "r²SCAN+rVV10 single point on a slab in our DFT code, with a search for lower electronic states, 2 runs (110 to 138 atoms): 335 to 354 s each on 16 vCPUs (AMD EPYC).", "optB88-vdW single point on a slab in our DFT code, with a search for lower electronic states, 2 runs (110 to 138 atoms): 92 to 96 s each on 16 vCPUs (AMD EPYC).", "RPBE single point on a slab in our DFT code, with a search for lower electronic states, 2 runs (110 to 138 atoms): 61 to 225 s each on 16 vCPUs (AMD EPYC, Intel Xeon).", "rev-vdW-DF2 force constants of an adsorbate by finite differences in our DFT code, 5 runs (138 atoms): 1,277 to 3,410 s each on 16 vCPUs (AMD EPYC, Intel Xeon)."]}